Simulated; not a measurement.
{"formula": "SiP2O7", "space_group": "Pa-3", "property": "the optical frequencies, with the atoms that move in each", "method": {"name": "lattice dynamics at Γ, starting from the crystal as relaxed in vdW-DF3-opt2", "program": "VASP 6.6.1", "run_in": "vdW-DF3-opt2", "as_run": ["VASP calculated the vibrations at Γ from displacements in vdW-DF3-opt2, for the relaxed crystal."], "in_general": "The harmonic frequencies at the zone centre of the primitive cell are calculated in the ground state's own method and magnetic order, for a metal or an insulator. They leave out the longitudinal shift, anharmonicity and the rest of the zone, so they can't show that a crystal is stable. Against 15 or more crystals' measurements, r²SCAN's and HSE06's highest frequency was typically 2 or 3% off, more if soft. Our DFT code gives the force constants, or VASP the forces on displaced atoms, from which our own scripts take them. The scripts impose the crystal's symmetry and the acoustic sum rule, and find the modes.", "caveats": ["This is the small average cell, with straight P–O–P links. The real cubic crystal has a cell 27 times as large, in which most are bent."]}, "notes": ["VASP calculated the vibrations at Γ from displacements in vdW-DF3-opt2, for the relaxed crystal."], "values": {"lowest_optical_vibration_at_Γ_in_cm⁻¹": 89, "highest_vibration_at_Γ_without_the_longitudinal_shift_in_cm⁻¹": 1316}, "structure": {"cell": {"a": 7.677}, "sites": [["Si", "4a", 0, 0, 0], ["P", "8c", 0.3796, 0.3796, 0.3796], ["O", "4b", 0.5, 0.5, 0.5], ["O", "24d", 0.0613, 0.6923, 0.3923]], "relaxed_in": "vdW-DF3-opt2", "starting_structure": "a calculated one from the Materials Project"}, "notes_on_the_results": {"notes": ["Optical vibrations at Γ in cm⁻¹, each with the element that has the largest share of its kinetic energy: 89 (×2, 84% O), 96 (×3, 100% O), 101 (78% O), 109 (×3, 85% O), 133 (×3, 92% O), 173 (66% O), 201 (×3, 70% O), 223 (×3, 94% O), 226 (×2, 86% O), 239 (91% O), 241 (×2, 64% O), 255 (×3, 79% O), 258 (×3, 89% O), 314 (×3, 59% O), 358 (×3, 54% O), 359 (×3, 84% O), 366 (×3, 90% O), 370 (97% O), 384 (×2, 63% O), 387 (×3, 88% O), 389 (×2, 93% O), 412 (×3, 87% O), 416 (×2, 91% O), 417 (50% O), 420 (×3, 80% O), 421 (×3, 53% O), 427 (×3, 69% O), 529 (×2, 58% O), 548 (×3, 68% O), 561 (×3, 51% O), 596 (53% Si), 614 (×3, 51% Si), 638 (×3, 44% Si), 651 (×2, 44% Si), 668 (×3, 41% Si), 675 (79% P), 695 (×3, 72% P), 997 (82% O), 1001 (×3, 79% O), 1108 (×2, 64% O), 1111 (×3, 63% O), 1155 (×3, 95% O), 1155 (×3, 87% O), 1163 (×3, 66% O), 1164 (96% O), 1168 (×2, 65% O), 1183 (×3, 67% O), 1216 (91% O), 1316 (×3, 69% O). In a polar crystal these are the transverse frequencies.", "Each element's frequency in cm⁻¹, if one of its atoms moved in every primitive cell, all in step, with the other atoms held, as a root mean square over sites and directions: Si 523, P 742 and O 657. The root mean square of all the frequencies at Γ, with the three acoustic ones as zero, is 663 cm⁻¹."]}, "run_times": {"this_calculation": ["VASP, vdW-DF3-opt2 forces in one displaced cell for Γ phonons, 10 runs (40 atoms, 3×3×3 k-mesh): 4.2 to 8.1 min each on 16 vCPUs, summing to 67 min."]}}